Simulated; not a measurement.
{"formula": "C5H11MnNO6", "space_group": "Cc", "property": "refractive index and optical absorption", "method": {"name": "r²SCAN+U+rVV10 by independent particles, moved to HSE06's gap, without excitons, local fields, phonons or spin–orbit coupling", "program": "dft", "known_error": "We have no test on magnets, and in our tests on 54 other crystals with direct gaps over 1.2 eV, it missed the refractive index measured below the gap by 3% on average."}, "notes": ["In a magnet one shift for all transitions is crude, and those within an ion's own shell, which colour many such crystals, are missing.", "The onsets share the error of HSE06's gap. We have no test on such salts of divalent manganese, and in our tests on ten ionic halides without moments, to which it gave 4 to 6 eV, HSE06 was 1.1 to 2.6 eV narrower than the measured band gap.", "The remaining notes are on the crystal's structure and ground state.", "In our tests on oxides of divalent Mn or Ni, the gap in r²SCAN with a U was mostly too narrow, by up to 1.8 eV.", "r²SCAN+U+rVV10 can choose the wrong magnetic order, or give one to a crystal that really has none."], "caution": "Some of these results are doubtful; see the notes after them.", "values": {"refractive_index_at_long_wavelengths": 1.56, "electronic_permittivity": 2.43, "refractive_index_at_589_nm": 1.57, "refractive_index_at_589_nm_by_polarisation": {"at 52° from c": 1.54, "at 20° from a": 1.58, "along b": 1.6}, "birefringence_at_long_wavelengths": 0.05, "birefringence_at_589_nm": 0.053, "abbe_number": 56, "onset_of_direct_absorption_at_1_per_μm_eV": 5.25, "onset_above_band_gap_eV": 0.29, "onset_of_direct_absorption_at_10_per_μm_eV": 6.7, "direct_absorption_at_589_nm_per_μm": 0, "efficiency_of_an_ideal_solar_cell_0.5_μm_thick_by_direct_absorption_percent": 0.0}, "structure": {"cell": {"a": 14.338, "b": 8.313, "c": 8.728, "beta": 121.8}, "sites": [["N", "4a", 0.0039, 0.1976, 0.0073], ["H", "4a", 0.0116, 0.3926, 0.8612], ["H", "4a", 0.0631, 0.2072, 0.8339], ["H", "4a", 0.0535, 0.336, 0.5186], ["H", "4a", 0.114, 0.3622, 0.199], ["H", "4a", 0.1129, 0.1676, 0.2863], ["H", "4a", 0.1766, 0.1968, 0.1595], ["H", "4a", 0.2701, 0.0425, 1.0295], ["H", "4a", 0.2964, 0.4369, 0.4468], ["H", "4a", 0.4179, 0.2626, 0.2275], ["H", "4a", 0.4418, 0.2531, 0.5212], ["H", "4a", 0.4914, 0.4265, 0.49], ["Mn", "4a", 0.3025, 0.2514, 0.7679], ["C", "4a", 0.0544, 0.2031, 0.5201], ["C", "4a", 0.1094, 0.2331, 0.1755], ["C", "4a", 0.2655, 0.4752, 0.005], ["C", "4a", 0.3298, 0.0281, 0.514], ["C", "4a", 0.4984, 0.2368, 0.3451], ["O", "4a", 0.1448, 0.1317, 0.6037], ["O", "4a", 0.2515, 0.3331, 0.948], ["O", "4a", 0.2467, 0.4752, 0.622], ["O", "4a", 0.3572, 0.1644, 0.5899], ["O", "4a", 0.3663, 0.03, 0.9237], ["O", "4a", 0.4629, 0.3682, 0.9358]], "relaxed_in": "r²SCAN+U+rVV10 (U = 1.7 eV on Mn)", "starting_structure": "a measured one from the Crystallography Open Database"}, "ground_state": {"method": "r²SCAN+U+rVV10", "program": "dft", "energy_above_hull_meV_per_atom": 120, "magnetic_order": "antiferromagnetic"}, "notes_on_the_results": {"notes": ["Every transition is moved up by 1.26 eV, which makes the least direct gap 4.97 eV, as in HSE06. That is also its band gap, to within 0.02 eV.", "The transition across r²SCAN+U+rVV10's least direct gap, at Γ, is forbidden or nearly so: its Kane energy 2|p|²/m is under 0.01 eV. The first transition at that point whose mean Kane energy is 1 eV or more lies 2.90 eV higher.", "Some polarisation reaches 1 per μm at 5.13 eV, but from 5.74 to 6.41 eV none does, and only at 6.55 eV do they all. The first polarisation lies at 6° from c and the last at 15° from a, 50° apart. In between, the strongest absorption falls back to 0.00 per μm, at 6.00 eV.", "Up to 12 eV, the mean ε₂, smoothed, has peaks of 1.2 at 7.2 eV, 2.0 at 8.0 eV, 1.4 at 10.0 eV and 1.8 at 11.4 eV.", "A weaker band lies below the main absorption, and the onset at 1 per μm may be either's.", "The remaining notes are on the crystal's structure and ground state.", "In rougher runs, whose k-points may differ, another magnetic order has nearly the lowest one's energy, and a gap in r²SCAN+U+rVV10 that is about 0.4 eV narrower."]}, "run_times": {"this_property": ["HSE06 single point with band energies (48 atoms, 16 k-points, bands at 4 k-points, spin-polarised): 2.1 min on 16 vCPUs (AMD EPYC).", "r²SCAN+U+rVV10 single point with independent-particle optics, 2 runs (48 atoms, 96 k-points, spin-polarised): 2.6 min (1 k-point for the optics, 81 empty bands) and 52 min (121 empty bands) on 16 vCPUs (AMD EPYC).", "Together these used 15 vCPU-hours."]}}